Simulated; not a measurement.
{"formula": "Rh2PdGe2", "space_group": "P4/mbm", "property": "electric field gradients and quadrupole couplings", "method": {"name": "r²SCAN", "program": "our DFT code", "known_error": "In our tests on 74 crystals, 83 quadrupole couplings of various elements lay typically 10% from the measured ones, and within 25% four times in five, though small ones can be far off."}, "notes": ["The gradients are for atoms at rest. Vzz is the tensor's principal value of largest size. A coupling is the size of eQVzz/h, for the isotope's tabulated quadrupole moment Q (Stone, IAEA, INDC(NDS)-0833, 2021).", "The gradient at Pd is what is left of large parts that cancel. In our repeats of gradients over 0.3 × 10²¹ V/m² that passed our other checks, our DFT code's and VASP's sizes differed by over a quarter at 3 of 36 sites of Pd and 12 of 55 of Pt."], "caution": "Some of these results are doubtful; see the notes after them.", "values": {"sites": {"Rh": {"Vzz_1e21_V_per_m2": -1.09, "asymmetry": 0.7}, "Pd": {"Vzz_1e21_V_per_m2": -6.29, "asymmetry": 0.0, "isotope": "105Pd", "quadrupole_coupling_size_MHz": 100, "highest_NQR_line_MHz": 30.1}, "Ge": {"Vzz_1e21_V_per_m2": -7.14, "asymmetry": 0.95, "Vzz_axis": "at right angles to c", "isotope": "73Ge", "quadrupole_coupling_size_MHz": 33.9, "highest_NQR_line_MHz": 5.21}}}, "structure": {"cell": {"a": 7.1, "c": 2.868}, "sites": [["Rh", "4g", 0.1421, 0.6421, 0], ["Pd", "2b", 0, 0, 0.5], ["Ge", "4h", 0.3449, 0.8449, 0.5]], "relaxed_in": "r²SCAN", "starting_structure": "a calculated one from the Alexandria database"}, "ground_state": {"method": "r²SCAN", "program": "our DFT code", "energy_above_hull_meV_per_atom": 79, "magnetic_order": "none"}, "notes_on_the_results": {"notes": ["By Löwdin's projections, Ge's p orbital along the axis of Vzz holds 0.98 electrons, and the two across it 0.89 each on average. These counts move charge from anions to cations, so they compare only between sites with like neighbours, and to about 0.03 electron. In our tests an imbalance of under 0.2 electron followed the gradient poorly.", "At Rh and Pd, a coarser mesh of k-points may change the gradient by up to a quarter, or by 0.04 × 10²¹ V/m² where it is small.", "Where the asymmetry is near 1, Vzz's sign and axis say little."]}, "run_times": {"this_property": ["Our DFT code, r²SCAN single point with electric field gradients (10 atoms, 2,560 k-points): 18 s on 16 vCPUs (Intel Xeon).", "Our DFT code, r²SCAN single point with electric field gradients (10 atoms, 1,274 k-points): 57 s on 4 vCPUs (Intel Xeon).", "Our DFT code, r²SCAN single point (10 atoms, 600 k-points): 61 s on 4 vCPUs (Intel Xeon).", "Together these used 13 vCPU-minutes."]}}